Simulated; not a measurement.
{"formula": "Zr3SiO", "space_group": "Cmcm", "property": "orbital make-up of the electronic states", "method": {"name": "r²SCAN, with Löwdin's projections of the states", "program": "our DFT code", "known_error": "In our tests on 61 crystals, our DFT code and VASP agreed within 0.05 eV on a centre and 1 point on a share nine times in ten, but another choice of orbitals often changes a share by 10 to 60% of itself, and typically moves a centre by 0.1 eV, or by 0.3 for an early metal's d and 0.7 for a metal's p."}, "notes": ["Our DFT code projects the states on free atoms' orbitals, made orthogonal by Löwdin's method, and our own script averages over energy, so counts and shares are approximate.", "A shell's centre is the mean energy of the middle 80% of its filled states, over all its element's atoms, and its marks are the means around their 10% and 90% points. Its count includes its share of the bonds, so a formally empty shell has one too.", "What a shell has below the lowest energy that is counted, as in the 2s bands of N, O and F, is left out, so its count can be short.", "Energies are from the Fermi level, and states are counted down to −12 eV. A shell may have gaps between its marks, so its centre is a mean and needn't be a level. Weight in a distant band can pull a mark far out, and the centre too.", "Densities of states are of both spins, and are converged to about 5%, except beside narrow peaks and in dips. Those at the Fermi level are averaged over about 0.1 eV, so beside a steep edge they take in its tail.", "The rest of the states lies in shells that aren't named, such as most elements' outer s, or in no orbital, as between the atoms. Most metals' empty p shells aren't projected on, so their neighbours' counts and shares take in part of that weight."], "values": {"filled_shells": {"Zr 4d": {"electrons_per_atom": 3.0, "centre_eV": -2.26, "lower_mark_eV": -6.8, "upper_mark_eV": -0.5}, "Si 3p": {"electrons_per_atom": 3.0, "centre_eV": -3.02, "lower_mark_eV": -4.2, "upper_mark_eV": -1.3}, "O 2p": {"electrons_per_atom": 4.8, "centre_eV": -6.92, "lower_mark_eV": -7.5, "upper_mark_eV": -5.7}}, "states_at_the_fermi_level_per_eV_per_atom": 0.32, "mean_states_per_eV_per_atom_in_ranges_from_the_fermi_level": {"−1.5 to 0 eV": 0.63, "−0.3 to 0 eV": 0.37, "0 to 0.3 eV": 0.3, "0 to 1.5 eV": 0.49}, "shares_at_the_fermi_level_percent": {"Zr 4d": 85, "Si 3p": 4, "O 2p": 4, "the rest": 8}, "states_at_the_fermi_level_per_eV_per_atom_of_its_element": {"Zr 4d": 0.46, "Si 3p": 0.067, "O 2p": 0.06}}, "structure": {"cell": {"a": 3.508, "b": 11.071, "c": 8.498}, "sites": [["Zr", "4c", 0, 0.0593, 0.25], ["Zr", "8f", 0, 0.3618, 0.055], ["Si", "4c", 0, 0.7441, 0.25], ["O", "4a", 0, 0, 0]], "relaxed_in": "r²SCAN", "starting_structure": "a calculated one from the Open Quantum Materials Database"}, "ground_state": {"method": "r²SCAN", "program": "our DFT code", "energy_above_hull_meV_per_atom": 18, "magnetic_order": "none"}, "notes_on_the_results": {"notes": ["Within 1.5 eV of the Fermi level the density of states, per eV and atom and averaged over about 0.1 eV, is highest (0.91) at −0.70 eV. It stays above half of that from −1.83 to −0.48 eV, which reaches beyond those 1.5 eV. Within 1.5 eV of the Fermi level it is lowest (0.27) at +0.10 eV."]}, "run_times": {"this_property": ["Our DFT code, r²SCAN single point with density of states (10 atoms, 605 k-points, 3,200-point k-mesh for the density of states): 28 s on 16 vCPUs (AMD EPYC)."]}}